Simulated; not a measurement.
{"formula": "SrAl2O4", "space_group": "P2_1", "property": "point defect", "of": {"defect": "La on Sr's site", "site": ["Sr", "2a", 0.199, 0, 0.0303]}, "method": {"name": "r²SCAN supercell at one k-point, searched from several starting structures in PBEsol, corrected for its size, and set against HSE06's band edges", "program": "VASP 6.6.1, with our DFT code for the band edges and the permittivity, and pydefect 0.10.1 for the correction", "known_error": "Twenty donors' levels were 0.15 eV from measured ones on average, but the seven deeper than 0.1 eV were 0.4 off and the worst 1.4; formation energies were 0.5 eV off for Schottky and Frenkel pairs, nearly all in halides, and a like calculation of neutral oxygen vacancies was 0.8 eV off."}, "notes": ["The remaining notes are on the crystal's structure and ground state.", "The gap in r²SCAN is typically 20 to 30% too narrow, by our tests."], "caution": "Some of these results are doubtful; see the notes after them.", "structure": {"cell": {"a": 5.164, "b": 8.808, "c": 8.445, "beta": 93.5}, "sites": [["Sr", "2a", 0.199, 0, 0.0303], ["Sr", "2a", 0.2516, 0.9929, 0.4898], ["Al", "2a", 0.2, 0.323, 0.32], ["Al", "2a", 0.2222, 0.3247, 0.7082], ["Al", "2a", 0.2713, 0.6547, 0.2], ["Al", "2a", 0.2883, 0.662, 0.8099], ["O", "2a", 0.0623, 0.1985, 0.8287], ["O", "2a", 0.0979, 0.8276, 0.7941], ["O", "2a", 0.1016, 0.5093, 0.7322], ["O", "2a", 0.1181, 0.275, 0.5131], ["O", "2a", 0.3439, 0.5027, 0.3282], ["O", "2a", 0.3541, 0.6064, 0.0082], ["O", "2a", 0.4083, 0.1769, 0.2687], ["O", "2a", 0.4369, 0.8218, 0.2639]], "relaxed_in": "r²SCAN", "starting_structure": "a measured one from the Crystallography Open Database"}, "values": {"host_band_gap_eV": 5.95, "stable_charges": [1, 0], "further_charges_may_be_stable": true, "transition_levels": [{"charges": "+1/0", "above_valence_band_eV": null, "below_conduction_band_eV": null}], "formation_energy_with_fermi_level_at_valence_band_top_eV": {"+1": -4.08, "0": null}, "formation_energy_with_fermi_level_in_mid_gap_eV": -1.11, "growth_for_these_energies": {"favours_the_defect": "most", "chemical_potentials_from_elements_at_0_K_eV": {"La": -1.45, "Sr": -0.97}, "in_equilibrium_with": ["solid Sr₂Al₆O₁₁ from the Materials Project", "solid LaAl₃ from the Materials Project", "solid LaAlO₃ from the Materials Project"]}, "unpaired_electrons": {"+1": 0, "0": 1}}, "ground_state": {"method": "r²SCAN", "program": "our DFT code", "energy_above_hull_meV_per_atom": 0, "magnetic_order": "none"}, "notes_on_the_results": {"notes": ["Charges from +1 to −1 were calculated, in a supercell of 56 atoms whose images lie 9.6 Å apart. There, at one mean-value k-point, away from Γ, VASP relaxed ten defect structures with PBEsol, and then, with r²SCAN, the best at each charge that the defect held. A relaxation stops, often at its first step in the second functional, once it is predicted to gain under 4 meV more in the first or 8 meV in the second, and that gain is counted. One that runs out of steps may have up to 50 meV left. The size correction (after Kumagai and Oba) uses a static permittivity of 7.1 to 10.6 by axis. Of two sites it is on the one that is lowest at a charge of +1, by 0.13 eV in PBEsol. Its other charges were started only there, and on another site its levels may differ.", "Aligned by the mean electrostatic potential, HSE06's valence-band top lies 0.81 eV below r²SCAN's, and its conduction-band bottom 0.21 eV above r²SCAN's, whose gap is 4.92 eV with the supercell's settings. Unless it is said below, a deep level stays put while those edges move, so its depth changes by that edge's shift.", "It isn't known whether the defect can turn negative.", "At a charge of +1, it has 7 O at 2.47 to 2.79 Å, where Sr had 7 O at 2.51 to 3.00 Å. At a charge of 0 the defect has the localised electron. 100% of its orbital is on one La. The La's 8 bonds to O, of 2.47 to 3.05 Å, lengthen by between 0.06 and 0.26 Å.", "The following capture's numbers are only for information, and aren't settled, since the energy of one of its two charges isn't. At a charge of 0 the defect can capture a hole from the valence-band top, which frees 4.61 eV. The atoms then move, by 2.9 amu^½ Å in mass-weighted distance, and give 1.18 eV to phonons, so the emission peaks at 3.43 eV. Of that relaxation, 0.52 eV is the correction for the cell's size, mostly for the ions' polarisation beyond it. The motion and its forces are only those within the cell. By the forces that set off that motion, the phonons' mean energy is 60 meV, and so the Huang–Rhys factor is 20. That makes the band 0.62 eV wide at half its height in the cold, and 0.69 eV at 300 K. The two states' parabolas cross 2.5 eV up, which is the classical barrier to capture without light. Any error in HSE06's gap passes into these energies.", "Where La has a partly filled d or f shell, its levels are less sure, since r²SCAN misplaces such a shell. At a charge of −1 the extra electrons spread widely from each of the search's usual starting structures that settled in PBEsol, whose conduction band lies too low. So four distorted starting structures were relaxed again at a k-point where that band lies 1.03 eV higher. The lowest structure that kept those electrons localised was relaxed in r²SCAN at the usual k-point, and kept them there too.", "At a charge of 0 the electron settles on La, whose empty 4f levels r²SCAN puts too low, so that charge's energy and levels aren't settled.", "These numbers aren't settled, and are only for information. With the Fermi level at the valence-band top, the formation energy came out at 0.53 eV at a charge of 0. A localised carrier's energy is from an orbital of the distorted cell without it, and moves with its band edge from r²SCAN to HSE06. Counted from the valence-band top, the runs put the level (+1/0) at 4.61 eV.", "With the Fermi level at the valence-band top, the formation energy is 8.08 eV at a charge of −1. By these runs that charge is never stable, and in a larger cell the defect may not keep it.", "O₂ is taken as no richer than at 1000 K and 1 bar, and all else is at 0 K. With the Fermi level less than 4.08 eV above the valence-band top its energy is below zero, so it would form until it had pushed the Fermi level back.", "Only the nearest neighbours are listed, so longer bonds may be left out. HSE06 often makes so wide a gap too narrow, by a few tenths of an eV or, in the widest, by over 2 eV, so levels may lie further from one edge or both than is given, and one just inside the true gap may be missed. The edges' error also passes into the formation energies of charged states, and of those with a shallow or localised carrier."]}, "run_times": {"this_property": ["Our DFT code, r²SCAN single point (28 atoms, 24 k-points): 19 s on 4 vCPUs (AMD EPYC).", "Our DFT code, HSE06 single point with band energies (28 atoms, 16 k-points, bands at 1 k-point): 72 s on 16 vCPUs (AMD EPYC).", "Our DFT code, r²SCAN single point with band energies (28 atoms, 54 k-points, bands at 4 k-points): 8 s on 16 vCPUs (AMD EPYC).", "Our DFT code, r²SCAN DFPT Γ-point phonons, permittivity and Born charges with their ground state (28 atoms, 24 k-points, further k-points of its own for the field's response): 69 s on 16 vCPUs (AMD EPYC).", "pydefect, finite-size charge corrections, 15 runs: 2 to 3 s each on 4 vCPUs (AMD EPYC), summing to 40 s.", "Its runs, timed or not, include those on the perfect crystal, and any on an element, but not those behind its hull of competing phases."]}}